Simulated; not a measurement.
{"formula": "Sc2TaRu3", "space_group": "Cmmm", "property": "relaxed structure and formation energy", "method": {"name": "r²SCAN", "program": "dft", "known_error": "On alloys and other crystals with few anions or none in our tests, it missed measured formation enthalpies by 0.05 eV per atom and volumes by 1.5% on average. Its competing phases and elements may have used any of our builds. Put on one zero, their energies agreed within 0.13 meV per atom in nine of ten, but about one magnetic run in fifty ended in another state."}, "notes": ["A learned potential took the relaxation's first steps, and DFT finished it. No distortion of lower symmetry was looked for, except any that an order of spins or orbitals brings, so the crystal may be unstable against one.", "The values with spin–orbit coupling rest on a further run, with no atom moved. All the others leave it out.", "The hull is built from a list of measured and predicted phases of these elements, in the same method. Most of those were relaxed by a learned potential and then loosely by DFT, which in a few left the potential's cell as it was.", "In our tests the cohesive energies of 22 transition metals missed by 0.4 eV per atom on average, and a compound carries its elements' errors in proportion.", "The states at the Fermi level are averaged over about 0.1 eV.", "A label such as Sc1 counts that element's sites, in the structure's order.", "The formation energy is relative to hcp Sc (ferromagnetic in r²SCAN, unlike the real metal; the moments lower that metal by about 40 meV per Sc atom), bcc Ta and hcp Ru."], "caution": "Some of these results are doubtful; see the notes after them.", "values": {"formation_energy_eV_per_atom": -0.687, "energy_above_hull_meV_per_atom": 0, "cohesive_energy_eV_per_atom": 6.5, "band_gap_eV": 0.0, "states_at_fermi_level_per_eV_per_atom": 0.28, "unenhanced_sommerfeld_coefficient_mJ_per_K2_per_mol_of_atoms": 0.66, "density_g_per_cm3": 9.89, "volume_Å3_per_atom": 16.07, "magnetic_order": "none", "formation_energy_with_spin_orbit_eV_per_atom": -0.688, "band_gap_with_spin_orbit_eV": 0.0, "states_at_fermi_level_with_spin_orbit_per_eV_per_atom": 0.28, "dimensions_of_bonding": 3, "is_polar": false, "nearest_neighbours_Å": {"Ta–Ru": 2.69, "Sc–Ru": 2.72}, "neighbours": {"Sc1": "8 Ru (4 at 2.79 and 4 at 2.83 Å) and 6 Sc (4 at 3.17 and 2 at 3.19 Å)", "Sc2": "8 Ru (4 at 2.72 and 4 at 2.75 Å), 4 Ta at 3.16 Å and 2 Sc at 3.19 Å", "Sc3": "8 Ru (2 at 2.77, 2 at 2.78 and 4 at 2.80 Å), 4 Sc (2 at 3.17 and 2 at 3.18 Å) and 2 Ta at 3.19 Å", "Ta": "8 Ru (2 at 2.69 and 6 at 2.71 Å), 4 Sc (2 at 3.16 and 2 at 3.19 Å) and 2 Ta at 3.20 Å", "Ru1": "2 Ta at 2.71 Å, 6 Sc (2 at 2.72, 2 at 2.78 and 2 at 2.79 Å) and 6 Ru (1 at 3.08, 4 at 3.21 and 1 at 3.30 Å)", "Ru2": "3 Ta (1 at 2.69 and 2 at 2.71 Å), 5 Sc at 2.75 to 2.83 Å and 5 Ru (1 at 3.04, 2 at 3.11 and 2 at 3.21 Å)"}, "lowest_mixture_of_other_formulas": [{"formula": "Sc3TaRu4", "space_group": "I4/mmm", "share_of_atoms": 0.667, "formation_energy_eV_per_atom": -0.661, "structure_is_from": "Alexandria"}, {"formula": "ScTaRu2", "space_group": "Fm-3m", "share_of_atoms": 0.333, "formation_energy_eV_per_atom": -0.68, "structure_is_from": "the Materials Project"}], "energy_above_that_mixture_meV_per_atom": -20}, "structure": {"cell": {"a": 4.491, "b": 13.461, "c": 6.379}, "sites": [["Sc", "2a", 0, 0, 0], ["Sc", "2d", 0, 0, 0.5], ["Sc", "4i", 0, 0.3337, 0], ["Ta", "4j", 0, 0.3346, 0.5], ["Ru", "4l", 0, 0.5, 0.2586], ["Ru", "8n", 0, 0.1699, 0.2617]], "relaxed_in": "r²SCAN", "before_relaxation": {"source": "a guess, made by putting other elements into another crystal's structure, and relaxing or resizing it with learned potentials", "space_group": "Cmmm", "cell": {"a": 4.504, "b": 13.485, "c": 6.405}, "sites": [["Sc", "2a", 0, 0, 0], ["Sc", "2d", 0, 0, 0.5], ["Sc", "4i", 0, 0.3329, 0], ["Ta", "4j", 0, 0.3365, 0.5], ["Ru", "4l", 0, 0.5, 0.2588], ["Ru", "8n", 0, 0.1707, 0.2645]]}}, "notes_on_the_results": {"notes": ["Learned potentials relaxed some other structures of this formula and put them higher, and DFT didn't calculate them, so one may still be lower.", "The relaxed crystal is itself among the listed phases, one built by analogy with a form of Sc₂VRu₃.", "No lower state came from starting with parallel spins.", "Its electrons could fill whole bands, but these overlap the next by at least 1.85 eV."]}, "run_times": {"relaxation_and_ground_state": ["The learned potential PET-MAD, first guess at the structure, which DFT may not use (12 atoms): 12 s on 4 vCPUs (AMD EPYC).", "r²SCAN single point, 4 runs (12 atoms): from 13 s (162 k-points, light settings) to 37 s (162 k-points, spin-polarised, light settings) on 4 vCPUs (Intel Xeon), summing to 1.8 min.", "r²SCAN single point (12 atoms, 480 k-points): 11 s on 16 vCPUs (AMD EPYC).", "r²SCAN relaxation, 2 runs (12 atoms, 5 steps): 7 s (192 k-points) and 18 s (480 k-points) on 16 vCPUs (AMD EPYC).", "r²SCAN single point with band energies (12 atoms, 216 k-points, bands at 214 k-points): 7 s on 16 vCPUs (AMD EPYC).", "r²SCAN single point with density of states (12 atoms, 135 k-points, 1,080-point k-mesh for the density of states): 11 s on 16 vCPUs (AMD EPYC).", "r²SCAN+SOC single point with density of states (12 atoms, 135 k-points, 1,080-point k-mesh for the density of states): 40 s on 16 vCPUs (AMD EPYC).", "Together these used 33 vCPU-minutes."]}}